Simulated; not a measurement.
{"material": "amorphous Si₀.₇Sc₀.₃O₁.₈₅ on GaN", "family": "amorphous insulators on GaN and silicon carbide", "design": {"channel": "GaN", "host": "Si", "guest": "Sc", "share": 0.3, "nitrogen": 0}, "what": "one periodic stack of amorphous Si₀.₇Sc₀.₃O₁.₈₅ and GaN(0001), with two interfaces", "formula": "Ga120Sc12H18N120O83Si28", "method": "Quenched from the melt with the learned potential PET-MAD, and partly relaxed in r²SCAN with the channel's inner planes held. The barriers use this stack's line-up, HSE06 edges for the channel, and dielectric-dependent PBE0 edges for the vibrating glass. The channel is two mirrored halves, whose backs are capped with hydrogen and face each other across a gap.", "check_against_measurements": {"summary": "Barriers for holes were compared with 18 photoemission values from three groups, mostly of simple oxides on GaN. A change of insulator within one group's values was 0.63 eV off, against 1.03 eV for predicting no change, but among the metal oxides alone it was hardly better than predicting no change. Barriers for electrons failed the same check (1.6 eV off, no better than no change), and oxynitrides, the interface's own dipole and the other properties are unchecked.", "properties": {"barrier for holes": {"bar": "missed, with an error in a change of 0.63 eV, where 0.5 was allowed and predicting no change gives 1.03", "least_change_taken_as_resolved": "0.65 eV"}}, "failed": {"barrier for electrons": "an error in a change of 1.63 eV, against a bar of 0.50 and 1.60 for predicting no change"}}, "known_limit": "Against 12 measured cases on GaN and SiC, ten of this method's conduction edges were within about 0.8 eV, as often high as low. MgO's was about 3 eV too low, and that of an oxide of Al and Ti 1.5 eV too high. So a change in the barrier for electrons between insulators was no better than predicting none.", "caveats": ["By our own rule, a cell is partly crystallised if its cations' strongest Bragg peak is over half a perfect crystal's. Glassy ones have 0.15 to 0.4 of it, and some lie between.", "The hybrid's gaps of these glasses can miss those of real films by about 2 eV either way. Silica's is 9.9 eV against a measured 8.9 (Afanas'ev and Stesmans, 2000), and MgO's barriers on GaN are 2.3 eV for holes and 0.1 for electrons, against a measured 1.2 and 2.8 (Supardan and colleagues, 2019)."], "against_photoemission": "This very pair wasn't compared. In the check's SiO₂ on GaN, the barrier for holes is within 0.1 eV of the median of 2 series of measurements (whose values span 1.2 eV). This design may miss by another amount.", "quench_ps": 13.8, "partly_crystallised": false, "strongest_bragg_peak_of_the_cations": 0.227, "barriers_ev": {"electrons": 3.307, "holes": 1.792}, "r2scan_gap_at_one_k_point_ev": 2.385, "largest_force_left_ev_angstrom": 0.123, "structure_from_learned_potential": {"lattice_angstrom": [[9.567, 5.524, 0.0], [-9.567, 5.524, 0.0], [0.0, 0.0, 46.16]], "sites_fractional": [["Ga", 0.9996, 0.5031, 0.6066], ["Ga", 0.1702, 0.8298, 0.6062], ["Ga", 0.9919, 0.99, 0.6086], ["Ga", 0.1672, 0.3271, 0.6102], ["Ga", 0.3274, 0.6557, 0.6076], ["Ga", 0.333, 0.1623, 0.6065], ["Ga", 0.498, 0.4922, 0.6068], ["Ga", 0.6652, 0.8311, 0.6074], ["Ga", 0.5055, 0.9967, 0.606], ["Ga", 0.6666, 0.3267, 0.6053], ["Ga", 0.8278, 0.6516, 0.6088], ["Ga", 0.839, 0.1659, 0.6101], ["N", 0.1692, 0.6649, 0.5923], ["N", 0.3373, 0.9987, 0.5939], ["N", 0.1622, 0.1583, 0.5948], ["N", 0.3321, 0.4903, 0.5941], ["N", 0.4954, 0.8242, 0.5941], ["N", 0.4977, 0.3277, 0.5927], ["N", 0.664, 0.6624, 0.5947], ["N", 0.8298, 0.996, 0.5935], ["N", 0.6719, 0.1626, 0.5937], ["N", 0.8296, 0.4936, 0.5919], ["N", 0.9965, 0.8235, 0.5954], ["N", 0.0059, 0.3365, 0.5955], ["Ga", 0.1671, 0.6662, 0.5509], ["Ga", 0.3339, 0.0, 0.5512], ["Ga", 0.1656, 0.1658, 0.5521], ["Ga", 0.3327, 0.4981, 0.5517], ["Ga", 0.4992, 0.8315, 0.5515], ["Ga", 0.4998, 0.3329, 0.5509], ["Ga", 0.6666, 0.6663, 0.5518], ["Ga", 0.8329, 0.0, 0.5517], ["Ga", 0.6685, 0.1665, 0.5514], ["Ga", 0.8332, 0.5, 0.5507], ["Ga", 0.9989, 0.8318, 0.5522], ["Ga", 0.0011, 0.3338, 0.5525], ["N", 0.0, 0.5, 0.5377], ["N", 0.1667, 0.8333, 0.5377], ["N", 0.0, 0.0, 0.5377], ["N", 0.1667, 0.3333, 0.5377], ["N", 0.3333, 0.6667, 0.5377], ["N", 0.3333, 0.1667, 0.5377], ["N", 0.5, 0.5, 0.5377], ["N", 0.6667, 0.8333, 0.5377], ["N", 0.5, 0.0, 0.5377], ["N", 0.6667, 0.3333, 0.5377], ["N", 0.8333, 0.6667, 0.5377], ["N", 0.8333, 0.1667, 0.5377], ["Ga", 0.0, 0.5, 0.4953], ["Ga", 0.1667, 0.8333, 0.4953], ["Ga", 0.0, 0.0, 0.4953], ["Ga", 0.1667, 0.3333, 0.4953], ["Ga", 0.3333, 0.6667, 0.4953], ["Ga", 0.3333, 0.1667, 0.4953], ["Ga", 0.5, 0.5, 0.4953], ["Ga", 0.6667, 0.8333, 0.4953], ["Ga", 0.5, 0.0, 0.4953], ["Ga", 0.6667, 0.3333, 0.4953], ["Ga", 0.8333, 0.6667, 0.4953], ["Ga", 0.8333, 0.1667, 0.4953], ["N", 0.1667, 0.6667, 0.4814], ["N", 0.3333, 1.0, 0.4814], ["N", 0.1667, 0.1667, 0.4814], ["N", 0.3333, 0.5, 0.4814], ["N", 0.5, 0.8333, 0.4814], ["N", 0.5, 0.3333, 0.4814], ["N", 0.6667, 0.6667, 0.4814], ["N", 0.8333, 1.0, 0.4814], ["N", 0.6667, 0.1667, 0.4814], ["N", 0.8333, 0.5, 0.4814], ["N", 0.0, 0.8333, 0.4814], ["N", 1.0, 0.3333, 0.4814], ["Ga", 0.1667, 0.6667, 0.439], ["Ga", 0.3333, 1.0, 0.439], ["Ga", 0.1667, 0.1667, 0.439], ["Ga", 0.3333, 0.5, 0.439], ["Ga", 0.5, 0.8333, 0.439], ["Ga", 0.5, 0.3333, 0.439], ["Ga", 0.6667, 0.6667, 0.439], ["Ga", 0.8333, 1.0, 0.439], ["Ga", 0.6667, 0.1667, 0.439], ["Ga", 0.8333, 0.5, 0.439], ["Ga", 0.0, 0.8333, 0.439], ["Ga", 1.0, 0.3333, 0.439], ["N", 0.0, 0.5, 0.4252], ["N", 0.1667, 0.8333, 0.4252], ["N", 0.0, 0.0, 0.4252], ["N", 0.1667, 0.3333, 0.4252], ["N", 0.3333, 0.6667, 0.4252], ["N", 0.3333, 0.1667, 0.4252], ["N", 0.5, 0.5, 0.4252], ["N", 0.6667, 0.8333, 0.4252], ["N", 0.5, 0.0, 0.4252], ["N", 0.6667, 0.3333, 0.4252], ["N", 0.8333, 0.6667, 0.4252], ["N", 0.8333, 0.1667, 0.4252], ["Ga", 0.0, 0.5, 0.3828], ["Ga", 0.1667, 0.8333, 0.3828], ["Ga", 0.0, 0.0, 0.3828], ["Ga", 0.1667, 0.3333, 0.3828], ["Ga", 0.3333, 0.6667, 0.3828], ["Ga", 0.3333, 0.1667, 0.3828], ["Ga", 0.5, 0.5, 0.3828], ["Ga", 0.6667, 0.8333, 0.3828], ["Ga", 0.5, 0.0, 0.3828], ["Ga", 0.6667, 0.3333, 0.3828], ["Ga", 0.8333, 0.6667, 0.3828], ["Ga", 0.8333, 0.1667, 0.3828], ["N", 0.1667, 0.6667, 0.3689], ["N", 0.3333, 1.0, 0.3689], ["N", 0.1667, 0.1667, 0.3689], ["N", 0.3333, 0.5, 0.3689], ["N", 0.5, 0.8333, 0.3689], ["N", 0.5, 0.3333, 0.3689], ["N", 0.6667, 0.6667, 0.3689], ["N", 0.8333, 1.0, 0.3689], ["N", 0.6667, 0.1667, 0.3689], ["N", 0.8333, 0.5, 0.3689], ["N", 0.0, 0.8333, 0.3689], ["N", 1.0, 0.3333, 0.3689], ["H", 0.3333, 1.0, 0.3468], ["H", 0.1667, 0.1667, 0.3468], ["H", 0.3333, 0.5, 0.3468], ["H", 0.5, 0.8333, 0.3468], ["H", 0.6667, 0.6667, 0.3468], ["H", 0.6667, 0.1667, 0.3468], ["H", 0.8333, 0.5, 0.3468], ["H", 0.0, 0.8333, 0.3468], ["H", 1.0, 0.3333, 0.3468], ["Ga", 0.0087, 0.51, 0.9973], ["Ga", 0.1673, 0.8337, 0.0072], ["Ga", 0.0036, 0.0069, 0.9993], ["Ga", 0.1673, 0.3405, 0.0022], ["Ga", 0.3396, 0.6711, 0.0038], ["Ga", 0.3372, 0.168, 0.9992], ["Ga", 0.4958, 0.4993, 0.0009], ["Ga", 0.6769, 0.8347, 0.9992], ["Ga", 0.5023, 0.9956, 0.0007], ["Ga", 0.6709, 0.3432, 0.0014], ["Ga", 0.8357, 0.6682, 0.9987], ["Ga", 0.8389, 0.1705, 0.9951], ["N", 0.1728, 0.6697, 0.0154], ["N", 0.3372, 0.9991, 0.0146], ["N", 0.1729, 0.1739, 0.0139], ["N", 0.3352, 0.5054, 0.0169], ["N", 0.5093, 0.8355, 0.0143], ["N", 0.4996, 0.3345, 0.0145], ["N", 0.6688, 0.6642, 0.0134], ["N", 0.8371, 0.0064, 0.0132], ["N", 0.668, 0.1682, 0.0113], ["N", 0.8413, 0.5059, 0.0137], ["N", 0.0009, 0.8362, 0.0139], ["N", 0.9952, 0.3374, 0.013], ["Ga", 0.1665, 0.6647, 0.0576], ["Ga", 0.3354, 0.0017, 0.0572], ["Ga", 0.1678, 0.1678, 0.056], ["Ga", 0.3337, 0.5, 0.0577], ["Ga", 0.5022, 0.8339, 0.0566], ["Ga", 0.4997, 0.3336, 0.0563], ["Ga", 0.6668, 0.6661, 0.0558], ["Ga", 0.8339, 0.002, 0.0553], ["Ga", 0.6684, 0.1673, 0.055], ["Ga", 0.8351, 0.5013, 0.0558], ["Ga", 0.998, 0.8336, 0.0567], ["Ga", 0.9979, 0.3333, 0.0554], ["N", 0.0, 0.5, 0.0701], ["N", 0.1667, 0.8333, 0.0701], ["N", 0.0, 0.0, 0.0701], ["N", 0.1667, 0.3333, 0.0701], ["N", 0.3333, 0.6667, 0.0701], ["N", 0.3333, 0.1667, 0.0701], ["N", 0.5, 0.5, 0.0701], ["N", 0.6667, 0.8333, 0.0701], ["N", 0.5, 0.0, 0.0701], ["N", 0.6667, 0.3333, 0.0701], ["N", 0.8333, 0.6667, 0.0701], ["N", 0.8333, 0.1667, 0.0701], ["Ga", 0.0, 0.5, 0.1125], ["Ga", 0.1667, 0.8333, 0.1125], ["Ga", 0.0, 0.0, 0.1125], ["Ga", 0.1667, 0.3333, 0.1125], ["Ga", 0.3333, 0.6667, 0.1125], ["Ga", 0.3333, 0.1667, 0.1125], ["Ga", 0.5, 0.5, 0.1125], ["Ga", 0.6667, 0.8333, 0.1125], ["Ga", 0.5, 0.0, 0.1125], ["Ga", 0.6667, 0.3333, 0.1125], ["Ga", 0.8333, 0.6667, 0.1125], ["Ga", 0.8333, 0.1667, 0.1125], ["N", 0.1667, 0.6667, 0.1264], ["N", 0.3333, 1.0, 0.1264], ["N", 0.1667, 0.1667, 0.1264], ["N", 0.3333, 0.5, 0.1264], ["N", 0.5, 0.8333, 0.1264], ["N", 0.5, 0.3333, 0.1264], ["N", 0.6667, 0.6667, 0.1264], ["N", 0.8333, 1.0, 0.1264], ["N", 0.6667, 0.1667, 0.1264], ["N", 0.8333, 0.5, 0.1264], ["N", 0.0, 0.8333, 0.1264], ["N", 1.0, 0.3333, 0.1264], ["Ga", 0.1667, 0.6667, 0.1688], ["Ga", 0.3333, 1.0, 0.1688], ["Ga", 0.1667, 0.1667, 0.1688], ["Ga", 0.3333, 0.5, 0.1688], ["Ga", 0.5, 0.8333, 0.1688], ["Ga", 0.5, 0.3333, 0.1688], ["Ga", 0.6667, 0.6667, 0.1688], ["Ga", 0.8333, 1.0, 0.1688], ["Ga", 0.6667, 0.1667, 0.1688], ["Ga", 0.8333, 0.5, 0.1688], ["Ga", 0.0, 0.8333, 0.1688], ["Ga", 1.0, 0.3333, 0.1688], ["N", 0.0, 0.5, 0.1827], ["N", 0.1667, 0.8333, 0.1827], ["N", 0.0, 0.0, 0.1827], ["N", 0.1667, 0.3333, 0.1827], ["N", 0.3333, 0.6667, 0.1827], ["N", 0.3333, 0.1667, 0.1827], ["N", 0.5, 0.5, 0.1827], ["N", 0.6667, 0.8333, 0.1827], ["N", 0.5, 0.0, 0.1827], ["N", 0.6667, 0.3333, 0.1827], ["N", 0.8333, 0.6667, 0.1827], ["N", 0.8333, 0.1667, 0.1827], ["Ga", 0.0, 0.5, 0.2251], ["Ga", 0.1667, 0.8333, 0.2251], ["Ga", 0.0, 0.0, 0.2251], ["Ga", 0.1667, 0.3333, 0.2251], ["Ga", 0.3333, 0.6667, 0.2251], ["Ga", 0.3333, 0.1667, 0.2251], ["Ga", 0.5, 0.5, 0.2251], ["Ga", 0.6667, 0.8333, 0.2251], ["Ga", 0.5, 0.0, 0.2251], ["Ga", 0.6667, 0.3333, 0.2251], ["Ga", 0.8333, 0.6667, 0.2251], ["Ga", 0.8333, 0.1667, 0.2251], ["N", 0.1667, 0.6667, 0.2389], ["N", 0.3333, 1.0, 0.2389], ["N", 0.1667, 0.1667, 0.2389], ["N", 0.3333, 0.5, 0.2389], ["N", 0.5, 0.8333, 0.2389], ["N", 0.5, 0.3333, 0.2389], ["N", 0.6667, 0.6667, 0.2389], ["N", 0.8333, 1.0, 0.2389], ["N", 0.6667, 0.1667, 0.2389], ["N", 0.8333, 0.5, 0.2389], ["N", 0.0, 0.8333, 0.2389], ["N", 1.0, 0.3333, 0.2389], ["H", 0.3333, 1.0, 0.261], ["H", 0.1667, 0.1667, 0.261], ["H", 0.3333, 0.5, 0.261], ["H", 0.5, 0.8333, 0.261], ["H", 0.6667, 0.6667, 0.261], ["H", 0.6667, 0.1667, 0.261], ["H", 0.8333, 0.5, 0.261], ["H", 0.0, 0.8333, 0.261], ["H", 1.0, 0.3333, 0.261], ["Si", 0.6452, 0.4556, 0.6612], ["O", 0.9825, 0.2035, 0.7117], ["O", 0.3387, 0.8431, 0.9154], ["O", 0.6594, 0.9868, 0.6943], ["Si", 0.6663, 0.6441, 0.7347], ["O", 0.5057, 0.5485, 0.8539], ["O", 0.4503, 0.9293, 0.8413], ["O", 0.0311, 0.0235, 0.9615], ["O", 0.6529, 0.8859, 0.8591], ["O", 0.3496, 0.1311, 0.9611], ["O", 0.5189, 0.4981, 0.7405], ["Sc", 0.9934, 0.1364, 0.6732], ["O", 0.3106, 0.457, 0.8171], ["O", 0.2899, 0.5088, 0.9172], ["Si", 0.4388, 0.827, 0.9387], ["O", 0.1886, 0.2352, 0.9118], ["Sc", 0.3915, 0.7825, 0.7753], ["O", 0.3417, 0.2946, 0.6986], ["Si", 0.3375, 0.3005, 0.6637], ["O", 0.3588, 0.6847, 0.9608], ["O", 0.6341, 0.4237, 0.6946], ["O", 0.4187, 0.298, 0.8646], ["O", 0.888, 0.0471, 0.7593], ["Sc", 0.3173, 0.4319, 0.7334], ["O", 0.2504, 0.8107, 0.796], ["Sc", 0.1806, 0.0861, 0.936], ["O", 0.6499, 0.8343, 0.6486], ["O", 0.3024, 0.5685, 0.7648], ["O", 0.0835, 0.4575, 0.8002], ["O", 0.9548, 0.9397, 0.7029], ["Si", 0.5915, 0.0325, 0.7217], ["O", 0.5263, 0.9969, 0.6463], ["Sc", 0.9158, 0.6256, 0.867], ["O", 0.7326, 0.1464, 0.7378], ["Si", 0.745, 0.3656, 0.8229], ["Si", 0.218, 0.4465, 0.789], ["O", 0.4878, 0.9098, 0.7427], ["O", 0.3064, 0.5325, 0.7006], ["O", 0.9463, 0.8282, 0.772], ["Si", 0.7937, 0.9581, 0.8793], ["O", 0.0545, 0.609, 0.9621], ["O", 0.4834, 0.4392, 0.6496], ["O", 0.208, 0.3101, 0.7728], ["Si", 0.9853, 0.675, 0.9412], ["O", 0.5133, 0.1309, 0.8742], ["O", 0.2844, 0.5912, 0.6447], ["Si", 0.5652, 0.443, 0.8555], ["O", 0.276, 0.0407, 0.8977], ["O", 0.6955, 0.7707, 0.7578], ["O", 0.5246, 0.7993, 0.8058], ["Si", 0.0642, 0.8842, 0.7038], ["O", 0.1951, 0.2907, 0.6507], ["Sc", 0.8114, 0.7981, 0.6728], ["O", 0.4175, 0.7961, 0.6806], ["O", 0.6273, 0.61, 0.9251], ["Si", 0.2187, 0.8676, 0.9016], ["O", 0.956, 0.9649, 0.6472], ["Si", 0.3477, 0.5222, 0.8498], ["Si", 0.1685, 0.3626, 0.9019], ["Sc", 0.2024, 0.8846, 0.827], ["O", 0.8044, 0.3781, 0.7905], ["O", 0.7109, 0.8316, 0.9612], ["O", 0.5, 0.968, 0.9593], ["O", 0.8587, 0.674, 0.9591], ["Si", 0.8387, 0.8922, 0.7729], ["O", 0.3773, 0.68, 0.8531], ["Si", 0.3162, 0.5141, 0.9512], ["O", 0.0124, 0.3346, 0.9097], ["O", 0.2075, 0.835, 0.6462], ["O", 0.9616, 0.7855, 0.8381], ["O", 0.8839, 0.178, 0.6477], ["Si", 0.9495, 0.7029, 0.7537], ["O", 0.9291, 0.9958, 0.8589], ["Si", 0.4204, 0.1905, 0.8879], ["O", 0.1519, 0.6441, 0.6867], ["Si", 0.8935, 0.1784, 0.7406], ["O", 0.6727, 0.7013, 0.7025], ["O", 0.1495, 0.7875, 0.8722], ["O", 0.6622, 0.3395, 0.6441], ["O", 0.8458, 0.1763, 0.9553], ["O", 0.9826, 0.5775, 0.6409], ["Sc", 0.6924, 0.4812, 0.923], ["O", 0.7494, 0.6134, 0.6477], ["Sc", 0.4978, 0.2868, 0.7237], ["O", 0.7927, 0.6088, 0.7407], ["O", 0.911, 0.5907, 0.9117], ["Sc", 0.2923, 0.1924, 0.7942], ["O", 0.6632, 0.1964, 0.8282], ["O", 0.6959, 0.5031, 0.8775], ["O", 0.3477, 0.1682, 0.6483], ["Si", 0.5076, 0.0947, 0.8398], ["O", 0.5106, 0.1106, 0.7065], ["Si", 0.9595, 0.9294, 0.8299], ["O", 0.7915, 0.8509, 0.9038], ["O", 0.7363, 0.2629, 0.9176], ["Sc", 0.3699, 0.0165, 0.672], ["Si", 0.5698, 0.9009, 0.6666], ["O", 0.3803, 0.0979, 0.8227], ["O", 0.3877, 0.2104, 0.7596], ["Si", 0.0805, 0.6961, 0.6632], ["Si", 0.5115, 0.8213, 0.8395], ["O", 0.0705, 0.7952, 0.7307], ["O", 0.9884, 0.756, 0.6787], ["O", 0.4356, 0.487, 0.9636], ["O", 0.2151, 0.4091, 0.8683], ["O", 0.8367, 0.9109, 0.8078], ["Si", 0.2904, 0.6331, 0.6785], ["O", 0.8739, 0.4652, 0.8435], ["O", 0.5461, 0.8029, 0.9202], ["O", 0.2209, 0.9943, 0.6958], ["O", 0.8093, 0.0894, 0.8975], ["O", 0.1189, 0.0248, 0.8164], ["Si", 0.8546, 0.218, 0.9208], ["Si", 0.6733, 0.7706, 0.9289], ["O", 0.9657, 0.3355, 0.755], ["O", 0.4981, 0.2804, 0.916], ["O", 0.6213, 0.4097, 0.8253], ["O", 0.9975, 0.5981, 0.7671], ["Si", 0.9612, 0.4436, 0.7779], ["Sc", 0.5657, 0.183, 0.9427], ["O", 0.1077, 0.8345, 0.929], ["O", 0.169, 0.4139, 0.9667], ["O", 0.662, 0.3627, 0.9623]]}, "structure_after_r2scan": {"lattice_angstrom": [[9.567, 5.524, 0.0], [-9.567, 5.524, 0.0], [0.0, 0.0, 46.16]], "sites_fractional": [["Ga", 0.9996, 0.5059, 0.6072], ["Ga", 0.1695, 0.8316, 0.6065], ["Ga", 0.992, 0.993, 0.6086], ["Ga", 0.1664, 0.3296, 0.6102], ["Ga", 0.3255, 0.6559, 0.6078], ["Ga", 0.3326, 0.1653, 0.606], ["Ga", 0.4987, 0.4952, 0.6065], ["Ga", 0.6648, 0.8333, 0.6073], ["Ga", 0.5029, 0.9967, 0.6064], ["Ga", 0.6657, 0.3285, 0.6056], ["Ga", 0.8293, 0.6541, 0.6088], ["Ga", 0.838, 0.1672, 0.6102], ["N", 0.1687, 0.667, 0.5924], ["N", 0.3364, 0.0006, 0.5939], ["N", 0.1619, 0.1609, 0.5945], ["N", 0.3321, 0.4922, 0.5941], ["N", 0.494, 0.825, 0.5942], ["N", 0.498, 0.3303, 0.5925], ["N", 0.6648, 0.665, 0.5945], ["N", 0.8294, 0.9981, 0.5933], ["N", 0.6697, 0.1632, 0.5941], ["N", 0.8294, 0.4947, 0.592], ["N", 0.9966, 0.8259, 0.5953], ["N", 0.0052, 0.3387, 0.5956], ["Ga", 0.1669, 0.6665, 0.5511], ["Ga", 0.3339, 0.0002, 0.5513], ["Ga", 0.1653, 0.1661, 0.552], ["Ga", 0.3327, 0.4984, 0.5517], ["Ga", 0.499, 0.8316, 0.5517], ["Ga", 0.5, 0.3333, 0.5508], ["Ga", 0.6667, 0.6668, 0.5519], ["Ga", 0.8329, 0.0003, 0.5517], ["Ga", 0.6683, 0.1665, 0.5517], ["Ga", 0.8332, 0.5001, 0.5508], ["Ga", 0.9989, 0.8321, 0.5523], ["Ga", 0.001, 0.3342, 0.5526], ["N", 0.0, 0.5, 0.5377], ["N", 0.1667, 0.8333, 0.5377], ["N", 0.0, 0.0, 0.5377], ["N", 0.1667, 0.3333, 0.5377], ["N", 0.3333, 0.6667, 0.5377], ["N", 0.3333, 0.1667, 0.5377], ["N", 0.5, 0.5, 0.5377], ["N", 0.6667, 0.8333, 0.5377], ["N", 0.5, 0.0, 0.5377], ["N", 0.6667, 0.3333, 0.5377], ["N", 0.8333, 0.6667, 0.5377], ["N", 0.8333, 0.1667, 0.5377], ["Ga", 0.0, 0.5, 0.4953], ["Ga", 0.1667, 0.8333, 0.4953], ["Ga", 0.0, 0.0, 0.4953], ["Ga", 0.1667, 0.3333, 0.4953], ["Ga", 0.3333, 0.6667, 0.4953], ["Ga", 0.3333, 0.1667, 0.4953], ["Ga", 0.5, 0.5, 0.4953], ["Ga", 0.6667, 0.8333, 0.4953], ["Ga", 0.5, 0.0, 0.4953], ["Ga", 0.6667, 0.3333, 0.4953], ["Ga", 0.8333, 0.6667, 0.4953], ["Ga", 0.8333, 0.1667, 0.4953], ["N", 0.1667, 0.6667, 0.4814], ["N", 0.3333, 1.0, 0.4814], ["N", 0.1667, 0.1667, 0.4814], ["N", 0.3333, 0.5, 0.4814], ["N", 0.5, 0.8333, 0.4814], ["N", 0.5, 0.3333, 0.4814], ["N", 0.6667, 0.6667, 0.4814], ["N", 0.8333, 1.0, 0.4814], ["N", 0.6667, 0.1667, 0.4814], ["N", 0.8333, 0.5, 0.4814], ["N", 0.0, 0.8333, 0.4814], ["N", 1.0, 0.3333, 0.4814], ["Ga", 0.1667, 0.6667, 0.439], ["Ga", 0.3333, 1.0, 0.439], ["Ga", 0.1667, 0.1667, 0.439], ["Ga", 0.3333, 0.5, 0.439], ["Ga", 0.5, 0.8333, 0.439], ["Ga", 0.5, 0.3333, 0.439], ["Ga", 0.6667, 0.6667, 0.439], ["Ga", 0.8333, 1.0, 0.439], ["Ga", 0.6667, 0.1667, 0.439], ["Ga", 0.8333, 0.5, 0.439], ["Ga", 0.0, 0.8333, 0.439], ["Ga", 1.0, 0.3333, 0.439], ["N", 0.0, 0.5, 0.4252], ["N", 0.1667, 0.8333, 0.4252], ["N", 0.0, 0.0, 0.4252], ["N", 0.1667, 0.3333, 0.4252], ["N", 0.3333, 0.6667, 0.4252], ["N", 0.3333, 0.1667, 0.4252], ["N", 0.5, 0.5, 0.4252], ["N", 0.6667, 0.8333, 0.4252], ["N", 0.5, 0.0, 0.4252], ["N", 0.6667, 0.3333, 0.4252], ["N", 0.8333, 0.6667, 0.4252], ["N", 0.8333, 0.1667, 0.4252], ["Ga", 0.0, 0.5, 0.3828], ["Ga", 0.1667, 0.8333, 0.3828], ["Ga", 0.0, 0.0, 0.3828], ["Ga", 0.1667, 0.3333, 0.3828], ["Ga", 0.3333, 0.6667, 0.3828], ["Ga", 0.3333, 0.1667, 0.3828], ["Ga", 0.5, 0.5, 0.3828], ["Ga", 0.6667, 0.8333, 0.3828], ["Ga", 0.5, 0.0, 0.3828], ["Ga", 0.6667, 0.3333, 0.3828], ["Ga", 0.8333, 0.6667, 0.3828], ["Ga", 0.8333, 0.1667, 0.3828], ["N", 0.1667, 0.6667, 0.3689], ["N", 0.3333, 1.0, 0.3689], ["N", 0.1667, 0.1667, 0.3689], ["N", 0.3333, 0.5, 0.3689], ["N", 0.5, 0.8333, 0.3689], ["N", 0.5, 0.3333, 0.3689], ["N", 0.6667, 0.6667, 0.3689], ["N", 0.8333, 1.0, 0.3689], ["N", 0.6667, 0.1667, 0.3689], ["N", 0.8333, 0.5, 0.3689], ["N", 0.0, 0.8333, 0.3689], ["N", 1.0, 0.3333, 0.3689], ["H", 0.3333, 1.0, 0.3468], ["H", 0.1667, 0.1667, 0.3468], ["H", 0.3333, 0.5, 0.3468], ["H", 0.5, 0.8333, 0.3468], ["H", 0.6667, 0.6667, 0.3468], ["H", 0.6667, 0.1667, 0.3468], ["H", 0.8333, 0.5, 0.3468], ["H", 0.0, 0.8333, 0.3468], ["H", 1.0, 0.3333, 0.3468], ["Ga", 0.015, 0.5031, 0.0012], ["Ga", 0.1571, 0.8233, 0.9999], ["Ga", 0.0026, 0.0076, 0.9995], ["Ga", 0.1657, 0.3452, 0.0025], ["Ga", 0.3389, 0.6748, 0.005], ["Ga", 0.3333, 0.1658, 0.999], ["Ga", 0.4885, 0.4966, 0.9997], ["Ga", 0.6739, 0.8358, 0.9986], ["Ga", 0.4983, 0.9978, 0.0005], ["Ga", 0.6709, 0.3468, 0.0011], ["Ga", 0.8355, 0.6718, 0.9986], ["Ga", 0.8352, 0.1685, 0.9956], ["N", 0.1712, 0.6693, 0.0161], ["N", 0.328, 0.9929, 0.013], ["N", 0.1723, 0.1776, 0.0135], ["N", 0.3342, 0.5075, 0.0174], ["N", 0.5089, 0.8393, 0.0144], ["N", 0.4976, 0.335, 0.0141], ["N", 0.664, 0.6626, 0.0123], ["N", 0.8344, 0.0051, 0.0131], ["N", 0.666, 0.1705, 0.0111], ["N", 0.8455, 0.5086, 0.0128], ["N", 0.9996, 0.8376, 0.0139], ["N", 0.9908, 0.3285, 0.0152], ["Ga", 0.1666, 0.667, 0.0576], ["Ga", 0.3322, 0.9988, 0.0557], ["Ga", 0.1677, 0.1681, 0.0558], ["Ga", 0.3338, 0.5004, 0.058], ["Ga", 0.5026, 0.835, 0.0567], ["Ga", 0.4988, 0.3335, 0.056], ["Ga", 0.6661, 0.6659, 0.0553], ["Ga", 0.8337, 0.0015, 0.0553], ["Ga", 0.6678, 0.1674, 0.0549], ["Ga", 0.8354, 0.5019, 0.0558], ["Ga", 0.9997, 0.8342, 0.0559], ["Ga", 0.9978, 0.3318, 0.0567], ["N", 0.0, 0.5, 0.0701], ["N", 0.1667, 0.8333, 0.0701], ["N", 0.0, 0.0, 0.0701], ["N", 0.1667, 0.3333, 0.0701], ["N", 0.3333, 0.6667, 0.0701], ["N", 0.3333, 0.1667, 0.0701], ["N", 0.5, 0.5, 0.0701], ["N", 0.6667, 0.8333, 0.0701], ["N", 0.5, 0.0, 0.0701], ["N", 0.6667, 0.3333, 0.0701], ["N", 0.8333, 0.6667, 0.0701], ["N", 0.8333, 0.1667, 0.0701], ["Ga", 0.0, 0.5, 0.1125], ["Ga", 0.1667, 0.8333, 0.1125], ["Ga", 0.0, 0.0, 0.1125], ["Ga", 0.1667, 0.3333, 0.1125], ["Ga", 0.3333, 0.6667, 0.1125], ["Ga", 0.3333, 0.1667, 0.1125], ["Ga", 0.5, 0.5, 0.1125], ["Ga", 0.6667, 0.8333, 0.1125], ["Ga", 0.5, 0.0, 0.1125], ["Ga", 0.6667, 0.3333, 0.1125], ["Ga", 0.8333, 0.6667, 0.1125], ["Ga", 0.8333, 0.1667, 0.1125], ["N", 0.1667, 0.6667, 0.1264], ["N", 0.3333, 1.0, 0.1264], ["N", 0.1667, 0.1667, 0.1264], ["N", 0.3333, 0.5, 0.1264], ["N", 0.5, 0.8333, 0.1264], ["N", 0.5, 0.3333, 0.1264], ["N", 0.6667, 0.6667, 0.1264], ["N", 0.8333, 1.0, 0.1264], ["N", 0.6667, 0.1667, 0.1264], ["N", 0.8333, 0.5, 0.1264], ["N", 0.0, 0.8333, 0.1264], ["N", 1.0, 0.3333, 0.1264], ["Ga", 0.1667, 0.6667, 0.1688], ["Ga", 0.3333, 1.0, 0.1688], ["Ga", 0.1667, 0.1667, 0.1688], ["Ga", 0.3333, 0.5, 0.1688], ["Ga", 0.5, 0.8333, 0.1688], ["Ga", 0.5, 0.3333, 0.1688], ["Ga", 0.6667, 0.6667, 0.1688], ["Ga", 0.8333, 1.0, 0.1688], ["Ga", 0.6667, 0.1667, 0.1688], ["Ga", 0.8333, 0.5, 0.1688], ["Ga", 0.0, 0.8333, 0.1688], ["Ga", 1.0, 0.3333, 0.1688], ["N", 0.0, 0.5, 0.1827], ["N", 0.1667, 0.8333, 0.1827], ["N", 0.0, 0.0, 0.1827], ["N", 0.1667, 0.3333, 0.1827], ["N", 0.3333, 0.6667, 0.1827], ["N", 0.3333, 0.1667, 0.1827], ["N", 0.5, 0.5, 0.1827], ["N", 0.6667, 0.8333, 0.1827], ["N", 0.5, 0.0, 0.1827], ["N", 0.6667, 0.3333, 0.1827], ["N", 0.8333, 0.6667, 0.1827], ["N", 0.8333, 0.1667, 0.1827], ["Ga", 0.0, 0.5, 0.2251], ["Ga", 0.1667, 0.8333, 0.2251], ["Ga", 0.0, 0.0, 0.2251], ["Ga", 0.1667, 0.3333, 0.2251], ["Ga", 0.3333, 0.6667, 0.2251], ["Ga", 0.3333, 0.1667, 0.2251], ["Ga", 0.5, 0.5, 0.2251], ["Ga", 0.6667, 0.8333, 0.2251], ["Ga", 0.5, 0.0, 0.2251], ["Ga", 0.6667, 0.3333, 0.2251], ["Ga", 0.8333, 0.6667, 0.2251], ["Ga", 0.8333, 0.1667, 0.2251], ["N", 0.1667, 0.6667, 0.2389], ["N", 0.3333, 1.0, 0.2389], ["N", 0.1667, 0.1667, 0.2389], ["N", 0.3333, 0.5, 0.2389], ["N", 0.5, 0.8333, 0.2389], ["N", 0.5, 0.3333, 0.2389], ["N", 0.6667, 0.6667, 0.2389], ["N", 0.8333, 1.0, 0.2389], ["N", 0.6667, 0.1667, 0.2389], ["N", 0.8333, 0.5, 0.2389], ["N", 0.0, 0.8333, 0.2389], ["N", 1.0, 0.3333, 0.2389], ["H", 0.3333, 1.0, 0.261], ["H", 0.1667, 0.1667, 0.261], ["H", 0.3333, 0.5, 0.261], ["H", 0.5, 0.8333, 0.261], ["H", 0.6667, 0.6667, 0.261], ["H", 0.6667, 0.1667, 0.261], ["H", 0.8333, 0.5, 0.261], ["H", 0.0, 0.8333, 0.261], ["H", 1.0, 0.3333, 0.261], ["Si", 0.6444, 0.4629, 0.6611], ["O", 0.9758, 0.2125, 0.7121], ["O", 0.3211, 0.8587, 0.9173], ["O", 0.65, 0.9926, 0.6941], ["Si", 0.6625, 0.6574, 0.7337], ["O", 0.5074, 0.5792, 0.8541], ["O", 0.4413, 0.9545, 0.8414], ["O", 0.0315, 0.0315, 0.9616], ["O", 0.6456, 0.9122, 0.8587], ["O", 0.3463, 0.1424, 0.96], ["O", 0.5176, 0.5096, 0.7397], ["Sc", 0.9894, 0.1423, 0.6739], ["O", 0.3106, 0.4874, 0.8175], ["O", 0.2692, 0.5231, 0.9189], ["Si", 0.4283, 0.841, 0.9385], ["O", 0.181, 0.2538, 0.9115], ["Sc", 0.3823, 0.7968, 0.7746], ["O", 0.3431, 0.3012, 0.6978], ["Si", 0.3365, 0.3069, 0.6632], ["O", 0.3579, 0.7007, 0.9613], ["O", 0.6355, 0.4359, 0.6945], ["O", 0.4213, 0.331, 0.8654], ["O", 0.8796, 0.0575, 0.7596], ["Sc", 0.3121, 0.4347, 0.7348], ["O", 0.2445, 0.8288, 0.7952], ["Sc", 0.1781, 0.1053, 0.9351], ["O", 0.6502, 0.8417, 0.6484], ["O", 0.2996, 0.5817, 0.7641], ["O", 0.0802, 0.4786, 0.7996], ["O", 0.9466, 0.9484, 0.7022], ["Si", 0.585, 0.0429, 0.721], ["O", 0.5125, 0.9896, 0.6468], ["Sc", 0.9158, 0.6416, 0.8678], ["O", 0.725, 0.1567, 0.7372], ["Si", 0.7431, 0.3881, 0.8231], ["Si", 0.2151, 0.4669, 0.7895], ["O", 0.4781, 0.921, 0.7416], ["O", 0.2855, 0.5188, 0.7004], ["O", 0.9389, 0.8399, 0.7716], ["Si", 0.7836, 0.9656, 0.8792], ["O", 0.0937, 0.7181, 0.9648], ["O", 0.4823, 0.4461, 0.6492], ["O", 0.1997, 0.3252, 0.7747], ["Si", 0.99, 0.7253, 0.9406], ["O", 0.5241, 0.1701, 0.8716], ["O", 0.2697, 0.5866, 0.6444], ["Si", 0.5689, 0.4752, 0.8564], ["O", 0.2873, 0.0707, 0.8962], ["O", 0.6878, 0.7812, 0.7571], ["O", 0.5152, 0.8228, 0.8057], ["Si", 0.0596, 0.8974, 0.703], ["O", 0.1924, 0.2937, 0.6504], ["Sc", 0.8063, 0.8039, 0.6722], ["O", 0.4172, 0.7824, 0.6812], ["O", 0.6039, 0.6155, 0.9284], ["Si", 0.2179, 0.8974, 0.8999], ["O", 0.9555, 0.9711, 0.647], ["Si", 0.3475, 0.5494, 0.8501], ["Si", 0.1591, 0.3798, 0.9014], ["Sc", 0.2004, 0.9034, 0.8267], ["O", 0.8056, 0.4115, 0.7907], ["O", 0.6949, 0.8484, 0.9599], ["O", 0.497, 0.9815, 0.959], ["O", 0.8486, 0.6894, 0.9583], ["Si", 0.8295, 0.9017, 0.7728], ["O", 0.3722, 0.7054, 0.8537], ["Si", 0.297, 0.5282, 0.9526], ["O", 0.0018, 0.3477, 0.9089], ["O", 0.2049, 0.8419, 0.6467], ["O", 0.9509, 0.7919, 0.8378], ["O", 0.8785, 0.1804, 0.6479], ["Si", 0.9483, 0.7202, 0.7527], ["O", 0.9182, 0.9999, 0.859], ["Si", 0.4291, 0.2221, 0.8872], ["O", 0.1486, 0.6501, 0.6869], ["Si", 0.8857, 0.1886, 0.7408], ["O", 0.6643, 0.7125, 0.7014], ["O", 0.1528, 0.8135, 0.8708], ["O", 0.6599, 0.3451, 0.6443], ["O", 0.8604, 0.1938, 0.9564], ["O", 0.9815, 0.5879, 0.6406], ["Sc", 0.6941, 0.5071, 0.925], ["O", 0.7488, 0.6199, 0.6474], ["Sc", 0.4973, 0.3012, 0.7234], ["O", 0.7938, 0.6284, 0.7385], ["O", 0.9213, 0.6171, 0.9136], ["Sc", 0.2749, 0.1994, 0.7928], ["O", 0.656, 0.2165, 0.8244], ["O", 0.6986, 0.5351, 0.879], ["O", 0.3493, 0.177, 0.6474], ["Si", 0.5032, 0.1208, 0.8379], ["O", 0.5048, 0.1212, 0.7058], ["Si", 0.9476, 0.9347, 0.8298], ["O", 0.7677, 0.8459, 0.9021], ["O", 0.7252, 0.2578, 0.9193], ["Sc", 0.366, 0.0275, 0.6716], ["Si", 0.5627, 0.8984, 0.6671], ["O", 0.3734, 0.1223, 0.8215], ["O", 0.3719, 0.23, 0.7575], ["Si", 0.0777, 0.7036, 0.6637], ["Si", 0.5035, 0.8463, 0.8394], ["O", 0.0734, 0.8192, 0.7309], ["O", 0.985, 0.7631, 0.6793], ["O", 0.3957, 0.4708, 0.9644], ["O", 0.2152, 0.4342, 0.8686], ["O", 0.8246, 0.9164, 0.8077], ["Si", 0.2802, 0.6267, 0.6786], ["O", 0.8682, 0.4758, 0.8454], ["O", 0.5289, 0.8132, 0.9184], ["O", 0.213, 0.0092, 0.6934], ["O", 0.8119, 0.0949, 0.8995], ["O", 0.1062, 0.0334, 0.8162], ["Si", 0.8507, 0.2237, 0.9219], ["Si", 0.6532, 0.7782, 0.9283], ["O", 0.9545, 0.3441, 0.7557], ["O", 0.5054, 0.3059, 0.9159], ["O", 0.6251, 0.4385, 0.8266], ["O", 0.9982, 0.6137, 0.7642], ["Si", 0.9577, 0.4613, 0.7771], ["Sc", 0.556, 0.1968, 0.9431], ["O", 0.0943, 0.8775, 0.9233], ["O", 0.1516, 0.4523, 0.9712], ["O", 0.6606, 0.3792, 0.9626]]}, "definitions": "The barrier for holes is the channel's valence edge less the insulator's, and that for electrons is the insulator's conduction edge less the channel's. By our own rule, the glass's valence edge passes over one filled level for every 20 anions, which in oxides usually puts it 0.2 to 0.7 eV under the highest, and with nitrogen can put it further. Its conduction edge passes over up to as many empty levels that are spread over fewer than ten atoms.", "run_times": ["r²SCAN and HSE06 on the channel's crystal (4 atoms): 11 s on 16 vCPUs (Intel Xeon).", "melt, quench and vibrations of the glass with PET-MAD, 6 runs (114 atoms): 978 to 2,525 s each on 4 vCPUs (AMD EPYC, Intel Xeon).", "r²SCAN relaxation of the glass in the DFT code, 6 runs (114 atoms): 125 to 663 s each on 16 vCPUs (AMD EPYC, Intel Xeon).", "levels of the glass in the DFT code, once with HSE06 and twice with dielectric-dependent PBE0, 6 runs (114 atoms): 268 to 544 s each on 16 vCPUs (AMD EPYC, Intel Xeon).", "melt and quench of the insulator on the channel with PET-MAD, 10 runs (291 atoms): 796 to 1,895 s each on 16 vCPUs (AMD EPYC, Intel Xeon).", "r²SCAN relaxation of the stack in the DFT code, 10 runs (381 atoms): 300 to 758 s each on 16 vCPUs (AMD EPYC)."]}